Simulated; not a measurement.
{"material": "AlN with Sc on 16.7% of the cation sites, as a (0001) film at +1% biaxial strain", "wanted": "its permittivity, stiffness and piezoelectric constants", "series": ["AlN with n Sc on cation sites, in a cell of 48 formula units, as a film at +1% strain: the number n changes", "AlN with 8 Sc on cation sites, in a cell of 48 formula units, as a film: the strain changes", "AlN with 8 X on cation sites, in a cell of 48 formula units, as a film at +1% strain: the element X changes"], "method": "Plane-wave PAW DFT in our DFT code, at 0 K, in a neutral periodic cell of 48 formula units, Al40Sc8N48, with a smooth cutoff centred at 570 eV (510 in HSE06). Structures were searched with the learned potential PET-MAD, and relaxed on the forces of r²SCAN+rVV10. The cations are in one fixed quasi-random arrangement. The film is a bulk cell with no surfaces, whose plane is held at this strain from the same composition's stress-free wurtzite phase (positive is tensile). Its height is free. Values in r²SCAN, PBEsol and LDA are each relaxed again in that functional, on its own lattice. Gaps are between the last filled and the first empty level on four k-points that include Γ, after a search for lower electronic states, and HSE06's are on the r²SCAN+rVV10 structures. Optical permittivities and Born charges are by perturbation theory, on k-points that our DFT code refines. The ions' harmonic response, the stiffness and the Berry phases are by finite differences on the k-point (¼, ¼, ¼).", "definitions": "Permittivities are relative and at fixed strain, stiffnesses are at fixed field, and piezoelectric constants are the proper ones. All are those of one domain, with no part from moving walls, hopping defects or a change of phase. Axis 3 is c, from a cation to the anion that it bonds along c, and the tensors are averaged about it. d33f = e33/C33 and e31f = e31 − e33·C13/C33 are a clamped film's, kt² = e33²/(e33² + ε₀·ε33·C33), and the sound speed is the longitudinal one at open circuit. Stiffnesses are the slopes of the stress in the strained state, and C13 is that of σ3. The effective polar frequency is that at which one vibration with all the Born charges' strength would give the ions' part of the permittivity. The shifts are means along axis 3, for a field or a strain along it, and linearity is tested only there. Coordinations are Hoppe's effective ones.", "known_errors": ["Mean errors of r²SCAN+rVV10 against measurements at room temperature, with marks that were set beforehand: undoped wurtzites' stiffness, 5% on 15 values (mark 10%); undoped wurtzites' piezoelectric constants, 17% on 6 values (mark 20%); undoped wurtzites' static permittivity, 8% on 5 values (mark 15%); AlScN's stiffness, 5% on 14 values (mark 10%) and 8% on 6 changes with doping (mark 50%); AlScN's piezoelectric constants e, 10% on 11 values (mark 20%) and 22% on 2 changes with doping (mark 50%); AlScN's piezoelectric constants d, 13% on 7 values (mark 30%); d33 in wurtzite alloys other than AlScN, 57% on 4 values (mark 30%), which misses; their gain in d33, 37% on 6 changes with doping (mark 50%); AlN alloys' coupling, 36% on 7 values (mark 30%) and 65% on 2 changes with doping (mark 50%), which misses; AlN alloys' sound speed, 6% on 5 values (mark 7%) and 20% on 3 changes with doping (mark 50%); AlN alloys' static permittivity, 19% on 8 values (mark 20%); wurtzites' optical permittivity, 12% on 11 values (mark 10%) and 37% on 5 changes with doping (mark 50%), which misses.", "For AlN and its alloys alone, the sizes were off by these amounts: static permittivity −35 to +15% (9 values); constants e −13 to +24% (14 values); constants d −22 to +28% (9 values); coupling −4 to +94% (7 values); stiffness −16 to +14% (19 values); optical permittivity −6 to −3% (3 values).", "Most alloys' measured values are films' or resonators', and laboratories differ by up to about half, so that error may not all be the method's. Strained films, GaN's piezoelectric constants and hosts other than AlN, GaN and ZnO weren't checked against measurements.", "Against denser k-meshes, in three alloys, the semilocal permittivities, stiffnesses and e33 moved by 0.2% at most, and the shears' e by under 2%.", "In 8 polar cells VASP, along our DFT code's patterns of shifts, differed on average by 12.6% in the ions' part of ε33, 1.2% in e33 and 0.3% in C33.", "In 12 nitride alloys, the standard deviation between two or three quasi-random arrangements was 0 to 8% in e33, 1 to 12% in d33f and 0 to 5% in ε33."], "phases": {"wurtzite": {"static_permittivity_33": {"r²SCAN+rVV10": 11.4, "r²SCAN": 11.4, "PBEsol": 12.22, "LDA": 11.97}, "static_permittivity_11": {"r²SCAN+rVV10": 8.76, "r²SCAN": 8.8, "PBEsol": 9.29, "LDA": 9.08}, "optical_permittivity_33": {"r²SCAN+rVV10": 4.83, "r²SCAN": 4.81, "PBEsol": 5.28, "LDA": 5.19}, "optical_permittivity_11": {"r²SCAN+rVV10": 4.61, "r²SCAN": 4.6, "PBEsol": 5.01, "LDA": 4.93}, "e33_C_per_m2": {"r²SCAN+rVV10": 2.28, "r²SCAN": 2.2, "PBEsol": 2.39, "LDA": 2.5}, "e31_C_per_m2": {"r²SCAN+rVV10": -0.65, "r²SCAN": -0.62, "PBEsol": -0.69, "LDA": -0.72}, "e15_C_per_m2": {"r²SCAN+rVV10": -0.22, "r²SCAN": -0.2, "PBEsol": -0.24, "LDA": -0.25}, "d33f_pm_per_V": {"r²SCAN+rVV10": 8.82, "r²SCAN": 8.45, "PBEsol": 10.29, "LDA": 10.45}, "e31f_C_per_m2": {"r²SCAN+rVV10": -1.74, "r²SCAN": -1.63, "PBEsol": -1.94, "LDA": -2.08}, "thickness_coupling_kt2_percent": {"r²SCAN+rVV10": 16.6, "r²SCAN": 15.5, "PBEsol": 18.5, "LDA": 19.8}, "C33_GPa": {"r²SCAN+rVV10": 258, "r²SCAN": 260, "PBEsol": 233, "LDA": 240}, "C11_GPa": {"r²SCAN+rVV10": 340, "r²SCAN": 339, "PBEsol": 319, "LDA": 334}, "C12_GPa": {"r²SCAN+rVV10": 137, "r²SCAN": 133, "PBEsol": 134, "LDA": 143}, "C13_GPa": {"r²SCAN+rVV10": 123, "r²SCAN": 120, "PBEsol": 122, "LDA": 129}, "C44_GPa": {"r²SCAN+rVV10": 116, "r²SCAN": 116, "PBEsol": 107, "LDA": 112}, "sound_speed_along_c_km_per_s": {"r²SCAN+rVV10": 9.68, "r²SCAN": 9.68, "PBEsol": 9.31, "LDA": 9.41}, "gap_eV": {"r²SCAN+rVV10": 4.05, "r²SCAN": 4.08, "PBEsol": 3.54, "LDA": 3.51, "HSE06": 4.96}, "lattice_constants_A": {"r²SCAN+rVV10": [3.212, 4.951], "r²SCAN": [3.215, 4.963], "PBEsol": [3.219, 4.947], "LDA": [3.194, 4.901]}, "what_explains_them_in_r²SCAN+rVV10": {"c_over_a": 1.541, "mean_u": 0.3913, "least_and_most_buckling_of_a_column_A": [0.31, 0.6], "volume_per_cation_site_A3": 22.11, "density_g_per_cm3": 3.303, "by_element": {"Al": {"coordination": 4.0, "bond_A": 1.906, "bader_charge_e": 2.5, "born_charge_11_33_e": [2.58, 2.74], "shift_against_N_pm_per_MV_per_cm": 0.25, "shift_against_N_pm_per_percent_of_strain": 1.06}, "Sc": {"coordination": 4.0, "bond_A": 2.074, "bader_charge_e": 1.89, "born_charge_11_33_e": [2.95, 3.26], "shift_against_N_pm_per_MV_per_cm": 0.43, "shift_against_N_pm_per_percent_of_strain": 2.47}, "N": {"coordination": 3.9, "bond_A": 1.923, "bader_charge_e": -2.4, "born_charge_11_33_e": [-2.64, -2.82]}}, "mean_stress_in_the_plane_GPa": 3.7, "effective_polar_frequency_11_33_per_cm": [631, 534], "ions'_part_of_the_permittivity_33": {"linear": 6.57, "between fields of ±1 MV/cm": 6.56}, "with_the_ions_clamped": {"e33_C_per_m2": -0.42, "C33_GPa": 397}, "ions'_part_of_e33_C_per_m2": {"linear": 2.7, "between strains of ±0.5%": 2.7}}}}, "changes": {"from": "AlN with Sc on 16.7% of the cation sites, as a (0001) film at 0% biaxial strain", "the wurtzite phase's static permittivity along c": {"r²SCAN+rVV10": 0.48, "r²SCAN": 0.46, "PBEsol": 0.56, "LDA": 0.55, "methods_agree_on_the_sign": "yes"}, "the wurtzite phase's e33, in C/m²": {"r²SCAN+rVV10": 0.29, "r²SCAN": 0.27, "PBEsol": 0.31, "LDA": 0.32, "methods_agree_on_the_sign": "yes"}, "the wurtzite phase's d33 with its plane clamped, in pm/V": {"r²SCAN+rVV10": 1.85, "r²SCAN": 1.73, "PBEsol": 2.29, "LDA": 2.33, "methods_agree_on_the_sign": "yes"}, "the wurtzite phase's thickness coupling kt², in %": {"r²SCAN+rVV10": 4.1, "r²SCAN": 3.7, "PBEsol": 4.6, "LDA": 4.9, "methods_agree_on_the_sign": "yes"}, "the wurtzite phase's C33, in GPa": {"r²SCAN+rVV10": -27, "r²SCAN": -27, "PBEsol": -27, "LDA": -29, "methods_agree_on_the_sign": "yes"}}, "r²SCAN+rVV10_structure_of_the_wurtzite_phase": {"cell_A": [[9.636, 0.0, 0.0], [0.0, 11.126, 0.0], [0.0, 0.0, 9.901]], "fractional_positions": {"Al": "0.0020 0.0007 0.0013; 0.1643 0.2479 0.9999; 0.9991 0.1634 0.2514; 0.1614 0.4105 0.2498; 0.9952 0.0005 0.5020; 0.1604 0.2498 0.5017; 0.9983 0.1666 0.7508; 0.1621 0.4122 0.7527; 0.0056 0.5028 0.9985; 0.1609 0.7536 0.0015; 0.0027 0.6711 0.2520; 0.1593 0.9206 0.2496; 0.9960 0.4992 0.5047; 0.1580 0.7548 0.5020; 0.9973 0.6673 0.7505; 0.1613 0.9207 0.7533; 0.3297 0.9998 0.0038; 0.4994 0.2506 0.0033; 0.3305 0.1712 0.2485; 0.5038 0.4061 0.2535; 0.5038 0.2449 0.4991; 0.3308 0.1622 0.7528; 0.3314 0.4931 0.0092; 0.4982 0.7523 0.9988; 0.5040 0.9229 0.2528; 0.5077 0.7533 0.5049; 0.4989 0.9189 0.7500; 0.8345 0.2496 0.9987; 0.6689 0.1622 0.2534; 0.6728 0.9988 0.5045; 0.8338 0.2499 0.5033; 0.6685 0.1665 0.7487; 0.8379 0.4178 0.7545; 0.6641 0.4988 0.9978; 0.8415 0.7502 0.0000; 0.8373 0.9191 0.2530; 0.6748 0.5007 0.5061; 0.8347 0.7499 0.5035; 0.6741 0.6709 0.7536; 0.8394 0.9152 0.7495", "Sc": "0.3312 0.0010 0.4899; 0.5013 0.4110 0.7425; 0.3299 0.6714 0.2383; 0.3294 0.4966 0.4834; 0.3295 0.6692 0.7462; 0.6684 0.0002 0.9907; 0.8372 0.4144 0.2422; 0.6685 0.6700 0.2428", "N": "0.9987 0.0029 0.1929; 0.1615 0.2472 0.1916; 0.9971 0.1646 0.4449; 0.1455 0.4087 0.4396; 0.9987 0.0035 0.6938; 0.1646 0.2470 0.6955; 0.9991 0.1659 0.9425; 0.1667 0.4134 0.9457; 0.0155 0.5103 0.1884; 0.1533 0.7618 0.1907; 0.9984 0.6643 0.4454; 0.1491 0.9141 0.4395; 0.0011 0.5001 0.6981; 0.1504 0.7598 0.6934; 0.0022 0.6656 0.9413; 0.1659 0.9188 0.9462; 0.3314 0.0029 0.2026; 0.5025 0.2431 0.1957; 0.3306 0.1831 0.4390; 0.5189 0.4090 0.4493; 0.3293 0.9977 0.7001; 0.4985 0.2310 0.6890; 0.3327 0.1662 0.9472; 0.4963 0.4159 0.9523; 0.3339 0.4819 0.2075; 0.5003 0.7676 0.1868; 0.3328 0.6836 0.4559; 0.5159 0.9140 0.4442; 0.3194 0.4927 0.6913; 0.5144 0.7563 0.6964; 0.3299 0.6625 0.9660; 0.4853 0.9128 0.9402; 0.6700 0.9998 0.2008; 0.8336 0.2355 0.1899; 0.6706 0.1634 0.4468; 0.8341 0.4155 0.4530; 0.6710 0.9993 0.7021; 0.8337 0.2517 0.6962; 0.6660 0.1812 0.9386; 0.8369 0.4182 0.9509; 0.6543 0.4929 0.1870; 0.8478 0.7582 0.1908; 0.6694 0.6653 0.4534; 0.8342 0.9152 0.4470; 0.6811 0.5074 0.6989; 0.8361 0.7514 0.6952; 0.6689 0.6686 0.9501; 0.8490 0.9104 0.9394"}}, "run_times": ["one phase's search with PET-MAD, and its r²SCAN+rVV10 relaxations in our DFT code (96 atoms): 142 s on 4 vCPUs (AMD EPYC).", "one phase's search with PET-MAD, and its r²SCAN+rVV10 relaxations in our DFT code (96 atoms): 111 s on 8 vCPUs (AMD EPYC).", "one phase's r²SCAN+rVV10 relaxations in our DFT code as a clamped film, with starts and steps from PET-MAD (96 atoms): 131 s on 4 vCPUs (AMD EPYC).", "r²SCAN+rVV10 relaxations and responses to fields and strains, for 1 phase, in our DFT code (96 atoms): 1,192 s on 8 vCPUs (AMD EPYC).", "the phases relaxed again in r²SCAN, in our DFT code, with steps from PET-MAD (96 atoms): 80 s on 4 vCPUs (AMD EPYC).", "r²SCAN relaxations and responses to fields and strains, for 1 phase, in our DFT code (96 atoms): 542 s on 8 vCPUs (AMD EPYC).", "the phases relaxed again in PBEsol, in our DFT code, with steps from PET-MAD (96 atoms): 50 s on 4 vCPUs (AMD EPYC).", "PBEsol relaxations and responses to fields and strains, for 1 phase, in our DFT code (96 atoms): 312 s on 8 vCPUs (AMD EPYC).", "the phases relaxed again in LDA, in our DFT code, with steps from PET-MAD (96 atoms): 57 s on 4 vCPUs (AMD EPYC).", "LDA relaxations and responses to fields and strains, for 1 phase, in our DFT code (96 atoms): 310 s on 8 vCPUs (AMD EPYC).", "HSE06 single points in our DFT code, with a search for lower electronic states (96 atoms): 12 s on one H200."]}